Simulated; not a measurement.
{"formula": "PbGa2UI8", "space_group": "P2/m", "property": "electric field gradients and quadrupole couplings", "method": {"name": "r²SCAN+U (U = 1 eV on uranium)", "program": "dft", "known_error": "In our tests on 74 crystals, none a known magnet or with a U, 83 quadrupole couplings lay typically 10% from the measured ones, but small ones can be far off, and in four salts with nearly degenerate d orbitals Fe's Mössbauer splittings were mostly 1.6 to 3 times too large."}, "notes": ["The gradients are for atoms at rest. Vzz is the tensor's principal value of largest size. A coupling is the size of eQVzz/h, for the isotope's tabulated quadrupole moment Q (Stone, IAEA, INDC(NDS)-0833, 2021). A site's number counts its element's sites in the structure's order.", "Spin–orbit coupling is left out, which can move the gradients at and beside Pb, U and I. In our tests it moved some heavy elements' by next to nothing, and Bi's in Bi₂Se₃ by over half.", "We haven't compared a gradient at Pb with measurement, so the known error doesn't cover it.", "The gradients are those of the magnetic state, whose order, uneven filling of the orbitals or slight distortion can give a site a gradient or an asymmetry that the structure's symmetry forbids. Where it makes a site's atoms differ, the largest is given. An NQR line leaves out the hyperfine field of that order, which would split it.", "The remaining notes are on the crystal's structure and ground state.", "The ground state's moments on uranium are the spins alone, without the orbital moments that spin–orbit coupling brings. The real moments on uranium, and their order, may be quite different, or they may vanish.", "In our tests on UO₂, CeO₂ and CeF₃, the gap in r²SCAN+U was about 1 to 3 eV too narrow (against the measured gaps in Chen and Kaltsoyannis, J. Phys. Chem. C 126, 11426, 2022; Lukens et al., Chemical Science, 2023; and Itoh et al., Journal of Luminescence, 2009).", "r²SCAN+U can choose the wrong magnetic order, or give one to a crystal that really has none."], "caution": "Some of these results are doubtful; see the notes after them.", "values": {"sites": {"Pb": {"Vzz_1e21_V_per_m2": -7.93, "asymmetry": 0.46}, "Ga": {"Vzz_1e21_V_per_m2": 3.73, "asymmetry": 0.25, "isotope": "69Ga", "quadrupole_coupling_size_MHz": 15.4, "highest_NQR_line_MHz": 7.79}, "U": {"Vzz_1e21_V_per_m2": null}, "I1": {"Vzz_1e21_V_per_m2": 26.8, "asymmetry": 0.9, "Vzz_axis": "towards a neighbouring Pb", "isotope": "127I", "quadrupole_coupling_size_MHz": 446, "highest_NQR_line_MHz": 120}, "I2": {"Vzz_1e21_V_per_m2": 18.2, "asymmetry": 0.48, "Vzz_axis": "towards a neighbouring U", "isotope": "127I", "quadrupole_coupling_size_MHz": 303, "highest_NQR_line_MHz": 87.2}, "I3": {"Vzz_1e21_V_per_m2": -23.4, "asymmetry": 0.22, "isotope": "127I", "quadrupole_coupling_size_MHz": 389, "highest_NQR_line_MHz": 116}}}, "structure": {"cell": {"a": 7.315, "b": 9.292, "c": 7.812, "beta": 91.46}, "sites": [["Pb", "1a", 0, 0, 0], ["Ga", "2l", 0.5, 0.2349, 0.5], ["U", "1b", 0, 0.5, 0], ["I", "2m", 0.2591, 0, 0.3409], ["I", "2n", 0.23, 0.5, 0.3181], ["I", "4o", 0.241, 0.2626, 0.8495]], "relaxed_in": "r²SCAN+U (U = 1 eV on uranium)", "starting_structure": "a calculated one from the Alexandria database"}, "ground_state": {"method": "r²SCAN+U", "program": "dft", "energy_above_hull_meV_per_atom": 120, "magnetic_order": "antiferromagnetic", "kind_of_order_is_decided_in_this_method": false}, "notes_on_the_results": {"notes": ["In 10²¹ V/m², Vzz comes out as +5.0 (asymmetry 0.37) at U. That isn't given as a value, since the f shell may be partly filled, and this calculation can't be relied on for which of its orbitals are filled.", "By Löwdin's projections, I1's p orbital along the axis of Vzz holds 1.61 electrons, and the two across it 1.82 each on average; I2's p orbital along the axis of Vzz holds 1.60 electrons, and the two across it 1.78 each on average; I3's p orbital along the axis of Vzz holds 1.85 electrons, and the two across it 1.67 each on average. These counts move charge from anions to cations, so they compare only between sites with like neighbours, and to about 0.03 electron. In our tests such counts followed large changes of a gradient, but not always those of about 10%.", "Where the asymmetry is near 1, Vzz's sign and axis say little.", "The remaining notes are on the crystal's structure and ground state.", "The magnetic order is undecided, since the lowest states are too close to rank with confidence. The spins lie 7.3 Å or more apart and hardly couple, so they would be paramagnetic at all but the lowest temperatures.", "The gap depends on the order: in r²SCAN+U and on the same k-points, another state, with a net moment of 2.0 μB per formula unit, has a gap that is 0.06 eV narrower.", "An order of the f orbitals shifts atoms by up to 0.02 Å, which is averaged out in the structure that is given.", "The electrons with a U may settle in several states, and this is the lowest that a search found in this cell.", "The ground state's band edges weren't searched for again with spin–orbit coupling, so its gap with that may be too wide."]}, "run_times": {"this_property": ["r²SCAN+U single point with electric field gradients (24 atoms, 36 k-points, spin-polarised): 2.6 min on 16 vCPUs (Intel Xeon).", "r²SCAN+U single point (24 atoms, 36 k-points, spin-polarised): 3.4 min on 16 vCPUs (Intel Xeon).", "Together these used 96 vCPU-minutes."]}}